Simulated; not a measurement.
{"formula": "MgFeRhO4", "space_group": "P4_122", "property": "effective masses", "method": {"name": "r²SCAN+U without spin–orbit coupling or phonons, as the bare bands' conductivity masses, averaged over each edge's carriers at 300 K", "program": "The DFT code and BoltzTraP2 26.3.1"}, "notes": ["A carrier's mass is the harmonic mean over directions.", "The distance to the next band is the least at one k-point, among the states within 0.1 eV of the edge.", "The moments are held in their order, which a real crystal may have lost at 300 K. Another order, even of nearly the same energy, can halve or double a heavy mass.", "These masses can depend strongly on the U, and with the same U two codes differed by a quarter in one of our tests. Real carriers in such a crystal may hop as small polarons, which are left out.", "The remaining notes are on the crystal's structure and ground state.", "In our tests on oxides, the gap in r²SCAN with a U missed measured ones by 0.5 eV on average, and was about as often too wide as too narrow.", "r²SCAN+U can choose the wrong magnetic order, or give one to a crystal that really has none."], "caution": "Some of these results are doubtful; see the notes after them.", "values": {"electron_mass_mₑ": 3.9, "electron_masses_by_direction_mₑ": {"in the ab plane": 4.0, "along c": 3.8}, "electron_density_of_states_mass_mₑ": 3.6, "effective_density_of_conduction_states_at_300_K_per_cm3": 1.7e+20, "conduction_bottom_at": "M", "distance_to_the_next_conduction_band_of_its_spin_eV": 0.06, "hole_mass_mₑ": 3.6, "hole_masses_by_direction_mₑ": {"in the ab plane": 3.2, "along c": 4.6}, "hole_density_of_states_mass_mₑ": 3.4, "effective_density_of_valence_states_at_300_K_per_cm3": 1.6e+20, "valence_top_at": "M", "distance_to_the_next_valence_band_of_its_spin_eV": 0.0}, "structure": {"cell": {"a": 5.952, "c": 8.44}, "sites": [["Mg", "4a", 0, 0.2451, 0], ["Fe", "4c", 0.2516, 0.2516, 0.375], ["Rh", "4b", 0.5, 0.2453, 0], ["O", "8d", 0.0089, 0.2531, 0.7544], ["O", "8d", 0.2523, 0.4859, 0.9916]], "relaxed_in": "r²SCAN+U (U = 2.5 eV on Fe)", "starting_structure": "a calculated one from the Open Quantum Materials Database"}, "ground_state": {"method": "r²SCAN+U", "program": "dft", "energy_above_hull_meV_per_atom": 0, "magnetic_order": "antiferromagnetic"}, "notes_on_the_results": {"notes": ["The gap of these bands, 1.34 eV, is well under HSE06's, 2.61, but HSE06 can overstate the gaps of such compounds, so either may be the nearer."], "on_the_method": {"known_error": "We have no test on magnets or on bands as narrow as its electrons' and holes', whose masses depend strongly on the functional and the U, and whose real carriers often hop as small polarons."}}, "run_times": {"this_property": ["r²SCAN+U single point with band energies, 5 runs (28 atoms, 150 k-points, spin-polarised): from 44 s (bands at 48 k-points) to 3.0 min (bands at 320 k-points) on 16 vCPUs (AMD EPYC), summing to 9.7 min.", "BoltzTraP2, band interpolation and Boltzmann transport (28 atoms, 22 bands, 332 irreducible k-points): 8 s on 4 vCPUs (AMD EPYC).", "Together these used 2.6 vCPU-hours."]}}